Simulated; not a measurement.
{"material": "amorphous SiO₂/largely crystalline HfO₂ with an oxide layer of 75% Tb and 25% Mg", "family": "dipole layers between amorphous silica and largely crystalline hafnia", "design": {"dopant": "Tb", "codopant": "Mg", "share": 25}, "added_cations_1e14_per_cm2": {"Mg": 1.81, "Tb": 5.44}, "method": "Learned potentials made this structure. NEP89 quenched the two films, and PET-MAD relaxed them, and then, with every mass set to 25 u, melted the middle of the stack at 5000 K, held it at 3200 K for 4.5 ps, cooled it to 1400 K in 9 ps and then to 100 K, and relaxed it. r²SCAN in our DFT code at 500 eV (PAW, Γ point, dipole correction) then relaxed it for up to 12 steps, towards 0.12 eV/Å. Atoms tagged 0 stayed where the potentials put them, and those tagged 2 moved as one body. The undoped stacks' and crystalline oxides' values were calculated beforehand in our DFT code, with the same PAW files. A threshold shift is the vacuum step of a blank, which is the same stack with a layer of HfO₂, less this stack's. The learned potential is poor for open 4f shells, so it melted Y in place of Tb, and only the DFT relaxation tells the two apart. There Tb is trivalent, with its 4f electrons held in the core, so their levels are left out of the gap.", "check_against_measurements": "This method missed its check: for six elements, differences between mean shifts were 0.32 V off, where 0.25 was allowed and predicting no change gives 0.44. That supports a large change's direction, and not its size. The other quantities are unchecked. No measured shift was compared for Tb.", "limits": "There is no silicon channel, gate metal or fixed charge, and the layer was put at the interface by hand. The potentials have no explicit long-range electrostatics. PET-MAD's energies favour large dipoles more than r²SCAN's do, so it probably exaggerates differences between layers. The slab's free faces can set its gap. The melt's height is fixed by an assumed volume for each oxide, which the added thickness mostly repeats.", "note": "This is one small glass. Its step scatters from glass to glass by 0.6 to 1.2 V, depending on the layer, so only the mean of many is a prediction. A state's shares are as our DFT code divides it among the atoms, and another division would give other shares.", "caution": "Some of these results are doubtful; see the notes after them.", "zero_of_the_shifts": "The blank only adds HfO₂ to HfO₂, which should shift nothing, yet its vacuum step lies 0.26 ± 0.05 V from that of the stack with no layer, for an unknown cause. So the zero of these shifts is unsure by about that much, and those from the blank were mostly more negative than the measured ones.", "threshold_shift_of_all_cells_V": {"mean": -0.389, "standard_error": 0.071, "cells": 128, "mean_from_the_stack_with_no_layer": -0.124}, "r2SCAN": {"vacuum_step_hafnia_less_silica_eV": -2.206, "slab_gap_eV": 3.659, "highest_filled_state_shares": {"Si": 0.03, "O": 0.95, "Hf": 0.0, "Tb": 0.0, "Mg": 0.01}, "lowest_empty_state_shares": {"Si": 0.0, "O": 0.4, "Hf": 0.6, "Tb": 0.0, "Mg": 0.0}, "threshold_shift_V": 0.274, "largest_force_left_eV_per_angstrom": 1.626, "dopants": {"Mg": {"effective_coordination_number": 3.96, "oxygen_bond_angstrom": 2.042, "share_of_its_oxygens_on_Si": 0.75, "share_of_its_oxygens_on_Hf": 0.5}, "Tb": {"effective_coordination_number": 5.06, "oxygen_bond_angstrom": 2.295, "share_of_its_oxygens_on_Si": 0.57, "share_of_its_oxygens_on_Hf": 0.57}}, "Si_O_Si_bridges": 39, "oxygens_on_one_Si": 18, "O_O_bonds": 0}, "structure_from_the_learned_potentials": {"cell_angstrom": [10.5, 10.5, 29.0], "elements": "Si O O O O Si Si O O O Si O Si O O Si Si O Si Si O O O O O O O Si O O Si O O O O O O O Si O Si Si O O Si O Si O O O O Si O O O O Si O O O Si O O Si O O Si O O Si Si Si O Hf Hf O O O O O O O O Hf O Hf O O O O O Hf O Hf O Hf O O O O O Hf Hf O O Hf Hf O O O O O Hf Hf O O O O Hf Hf O O O O Hf Hf O O O O Hf Hf O O Hf Hf O Hf Hf O O O Hf O O O O O O O O O Tb Mg O Tb O Tb Tb Tb Tb Mg O", "tags": "0000010110110111001010101011001011000011011001010110110111100001101001002212221211111122212121211221211122121112221111221221121112222221122122111111111111111111111", "positions_angstrom": [[2.89, 8.423, 5.84], [7.888, 6.806, 6.188], [8.286, 2.009, 7.166], [9.665, 8.575, 5.692], [4.387, 8.602, 5.264], [3.023, 9.243, 13.997], [6.776, 9.222, 8.721], [4.222, 3.272, 9.909], [0.248, 4.627, 12.67], [8.072, 8.752, 7.857], [1.303, 7.175, 14.929], [10.138, 4.353, 10.103], [1.938, 3.24, 6.907], [6.523, 9.729, 10.304], [5.909, 5.027, 12.7], [9.195, 5.681, 9.984], [1.843, 8.073, 8.381], [3.144, 2.26, 6.427], [7.186, 5.974, 12.307], [1.388, 6.0, 6.382], [6.348, 1.932, 10.579], [4.971, 0.527, 5.675], [2.618, 9.11, 12.398], [1.742, 9.541, 5.482], [7.913, 5.335, 11.016], [8.966, 5.626, 8.376], [9.881, 6.961, 10.623], [7.439, 6.43, 15.287], [0.643, 9.047, 7.84], [0.4, 2.81, 6.603], [0.482, 1.049, 10.154], [2.182, 4.626, 6.144], [4.47, 7.984, 11.081], [6.662, 5.052, 15.787], [7.006, 9.18, 5.43], [5.868, 2.868, 6.119], [1.496, 6.551, 7.913], [10.315, 5.756, 6.084], [2.887, 7.902, 11.32], [6.388, 7.635, 9.251], [8.16, 8.385, 6.263], [8.55, 1.718, 14.938], [9.572, 0.944, 13.997], [10.125, 0.452, 6.212], [8.85, 5.644, 6.753], [10.459, 2.14, 11.301], [0.329, 9.528, 6.302], [2.148, 8.222, 9.933], [4.987, 1.571, 8.178], [0.193, 10.178, 10.892], [2.337, 6.544, 11.981], [9.874, 1.693, 7.184], [2.108, 1.397, 9.978], [7.103, 10.103, 13.787], [2.157, 7.042, 5.404], [6.791, 7.511, 11.963], [6.016, 8.132, 10.716], [2.027, 3.73, 11.114], [7.981, 6.135, 13.747], [5.635, 9.435, 7.594], [4.702, 1.822, 6.586], [6.578, 3.609, 8.48], [3.113, 8.473, 7.457], [0.355, 3.705, 11.372], [1.811, 2.985, 14.063], [1.97, 3.516, 8.492], [2.657, 2.926, 9.822], [10.328, 1.296, 8.669], [8.047, 4.34, 6.289], [5.612, 2.584, 9.343], [7.188, 3.207, 7.011], [5.518, 9.542, 5.981], [3.503, 2.168, 21.908], [0.002, 0.697, 23.301], [1.72, 7.892, 18.182], [6.998, 2.167, 21.912], [5.247, 4.655, 23.678], [5.253, 7.096, 23.728], [5.236, 8.643, 20.129], [5.254, 9.904, 23.674], [0.406, 4.099, 17.714], [9.358, 2.99, 15.635], [8.779, 8.595, 20.082], [3.722, 9.896, 19.526], [4.404, 10.004, 14.303], [10.321, 4.841, 19.506], [10.499, 4.695, 21.721], [10.497, 7.419, 21.915], [0.007, 9.946, 21.716], [8.379, 0.565, 19.383], [1.755, 9.902, 23.672], [5.846, 3.85, 14.277], [3.5, 4.696, 21.722], [3.731, 4.905, 19.538], [10.5, 2.17, 21.914], [7.018, 4.466, 19.508], [1.774, 9.066, 19.985], [3.5, 7.416, 21.918], [8.748, 4.655, 23.676], [8.439, 5.803, 18.948], [7.004, 7.415, 21.909], [1.752, 2.532, 18.374], [9.014, 7.552, 18.019], [1.433, 5.549, 14.864], [1.754, 1.843, 23.724], [3.503, 0.697, 23.299], [5.086, 2.159, 18.151], [8.746, 7.099, 23.736], [6.196, 7.498, 15.501], [3.383, 8.983, 17.826], [8.823, 3.522, 20.065], [3.506, 9.941, 21.717], [7.001, 5.949, 23.305], [8.749, 3.285, 22.203], [3.629, 3.654, 17.986], [3.184, 1.275, 19.009], [4.648, 2.454, 13.423], [2.974, 6.29, 18.304], [6.999, 0.699, 23.303], [8.75, 8.535, 22.2], [5.553, 0.407, 18.987], [1.748, 4.651, 23.677], [8.754, 9.908, 23.668], [5.207, 3.453, 20.103], [0.68, 3.705, 15.541], [1.75, 8.532, 22.2], [7.983, 0.908, 16.244], [0.167, 1.424, 18.73], [7.354, 8.708, 17.81], [5.248, 1.848, 23.731], [5.249, 3.287, 22.203], [5.253, 8.533, 22.202], [1.744, 7.094, 23.73], [7.001, 9.945, 21.72], [10.496, 5.947, 23.306], [6.999, 9.608, 19.552], [1.754, 3.873, 20.002], [1.751, 3.285, 22.201], [3.497, 5.947, 23.308], [1.869, 10.296, 14.447], [8.748, 1.848, 23.73], [7.001, 4.693, 21.721], [10.196, 10.218, 19.644], [1.782, 2.272, 16.433], [6.937, 3.006, 18.139], [4.15, 4.714, 15.003], [8.698, 6.799, 16.208], [10.387, 9.1, 18.049], [0.284, 6.709, 19.087], [5.499, 5.624, 18.71], [2.874, 7.764, 14.716], [0.364, 7.798, 13.756], [0.148, 9.976, 13.023], [8.618, 1.878, 17.915], [4.982, 1.474, 16.326], [6.222, 1.013, 12.528], [7.312, 2.411, 14.051], [6.35, 9.848, 15.664], [2.777, 4.648, 13.148], [3.239, 1.523, 14.924], [4.718, 6.126, 16.599], [0.289, 6.545, 12.228], [0.906, 7.539, 16.417]]}, "structure_after_r2SCAN": {"cell_angstrom": [10.5, 10.5, 29.0], "elements": "Si O O O O Si Si O O O Si O Si O O Si Si O Si Si O O O O O O O Si O O Si O O O O O O O Si O Si Si O O Si O Si O O O O Si O O O O Si O O O Si O O Si O O Si O O Si Si Si O Hf Hf O O O O O O O O Hf O Hf O O O O O Hf O Hf O Hf O O O O O Hf Hf O O Hf Hf O O O O O Hf Hf O O O O Hf Hf O O O O Hf Hf O O O O Hf Hf O O Hf Hf O Hf Hf O O O Hf O O O O O O O O O Tb Mg O Tb O Tb Tb Tb Tb Mg O", "tags": "0000010110110111001010101011001011000011011001010110110111100001101001002212221211111122212121211221211122121112221111221221121112222221122122111111111111111111111", "positions_angstrom": [[2.89, 8.423, 5.84], [7.888, 6.806, 6.188], [8.286, 2.009, 7.166], [9.665, 8.575, 5.692], [4.387, 8.602, 5.264], [3.406, 9.458, 13.778], [6.776, 9.222, 8.721], [4.227, 3.244, 9.975], [0.08, 4.484, 12.749], [8.072, 8.752, 7.857], [1.488, 7.429, 14.709], [10.057, 4.249, 10.144], [1.938, 3.24, 6.907], [6.337, 9.666, 10.292], [5.98, 5.11, 12.627], [9.216, 5.636, 9.973], [1.843, 8.073, 8.381], [3.144, 2.26, 6.427], [7.242, 6.026, 12.189], [1.388, 6.0, 6.382], [6.427, 1.878, 10.486], [4.971, 0.527, 5.675], [3.107, 9.139, 12.218], [1.742, 9.541, 5.482], [7.854, 5.375, 10.864], [8.966, 5.626, 8.376], [9.984, 6.837, 10.651], [7.668, 6.654, 14.999], [0.643, 9.047, 7.84], [0.4, 2.81, 6.603], [0.499, 1.003, 10.138], [2.182, 4.626, 6.144], [4.491, 7.42, 10.831], [6.873, 5.326, 15.563], [7.006, 9.18, 5.43], [5.868, 2.868, 6.119], [1.496, 6.551, 7.913], [10.315, 5.756, 6.084], [2.944, 7.838, 11.235], [6.509, 7.591, 9.176], [8.16, 8.385, 6.263], [8.885, 2.204, 14.807], [10.366, 1.821, 14.163], [10.125, 0.452, 6.212], [8.85, 5.644, 6.753], [10.488, 2.072, 11.322], [0.329, 9.528, 6.302], [2.136, 8.279, 9.923], [4.987, 1.571, 8.178], [0.164, 10.17, 10.938], [2.342, 6.538, 11.956], [9.874, 1.693, 7.184], [2.117, 1.383, 9.976], [8.125, 10.321, 13.456], [2.157, 7.042, 5.404], [6.847, 7.594, 11.927], [5.991, 7.987, 10.626], [1.976, 3.795, 11.031], [8.213, 6.207, 13.5], [5.635, 9.435, 7.594], [4.702, 1.822, 6.586], [6.578, 3.609, 8.48], [3.113, 8.473, 7.457], [0.345, 3.651, 11.396], [2.228, 3.241, 13.583], [1.97, 3.516, 8.492], [2.636, 2.917, 9.817], [10.328, 1.296, 8.669], [8.047, 4.34, 6.289], [5.617, 2.58, 9.327], [7.188, 3.207, 7.011], [5.518, 9.542, 5.981], [3.919, 2.854, 21.442], [0.418, 1.384, 22.835], [2.097, 8.568, 17.731], [7.415, 2.854, 21.446], [5.664, 5.341, 23.212], [5.67, 7.783, 23.263], [5.649, 9.36, 19.653], [5.671, 10.591, 23.208], [0.737, 4.668, 17.304], [9.349, 3.608, 15.632], [9.189, 9.24, 19.613], [4.13, 10.588, 19.024], [4.837, 10.276, 13.95], [10.744, 5.471, 19.054], [10.916, 5.382, 21.255], [10.913, 8.105, 21.45], [0.424, 10.633, 21.251], [8.814, 1.212, 18.919], [2.171, 10.588, 23.206], [6.068, 3.862, 14.332], [3.916, 5.383, 21.256], [4.114, 5.596, 19.134], [10.917, 2.857, 21.449], [7.421, 5.168, 19.07], [2.209, 9.684, 19.527], [3.917, 8.103, 21.452], [9.165, 5.342, 23.21], [8.876, 6.416, 18.452], [7.421, 8.101, 21.443], [2.158, 3.256, 17.848], [9.527, 8.079, 17.498], [1.502, 5.813, 14.532], [2.171, 2.53, 23.258], [3.92, 1.384, 22.833], [5.47, 2.833, 17.798], [9.163, 7.786, 23.27], [6.447, 7.754, 15.093], [3.644, 9.778, 17.297], [9.226, 4.174, 19.615], [3.923, 10.628, 21.251], [7.417, 6.635, 22.839], [9.165, 3.972, 21.737], [4.03, 4.394, 17.51], [3.662, 1.999, 18.584], [4.922, 2.629, 13.147], [3.355, 6.986, 17.886], [7.416, 1.386, 22.837], [9.166, 9.221, 21.734], [5.985, 0.979, 18.311], [2.164, 5.338, 23.211], [9.171, 10.594, 23.202], [5.578, 4.093, 19.645], [0.767, 3.902, 14.824], [2.166, 9.219, 21.734], [8.293, 1.253, 15.98], [0.763, 2.08, 18.573], [7.839, 9.257, 17.321], [5.665, 2.535, 23.265], [5.666, 3.974, 21.737], [5.67, 9.22, 21.736], [2.161, 7.78, 23.264], [7.418, 10.631, 21.254], [10.912, 6.634, 22.84], [7.444, 10.245, 19.037], [2.186, 4.553, 19.555], [2.168, 3.972, 21.735], [3.914, 6.633, 22.842], [2.225, 10.475, 14.216], [9.165, 2.534, 23.264], [7.418, 5.379, 21.255], [10.624, 10.84, 19.186], [1.93, 2.679, 15.992], [7.316, 3.66, 17.776], [4.341, 4.927, 14.702], [8.937, 7.219, 15.795], [10.825, 9.769, 17.543], [0.698, 7.369, 18.73], [5.869, 6.314, 18.376], [3.103, 8.022, 14.647], [0.563, 8.113, 13.564], [0.018, 10.348, 13.084], [8.998, 2.623, 17.55], [5.332, 2.47, 15.85], [6.387, 1.051, 12.408], [7.611, 2.565, 13.765], [6.995, 9.978, 15.297], [3.495, 4.727, 12.649], [3.442, 1.796, 14.66], [4.874, 6.43, 16.154], [0.306, 6.531, 12.34], [0.979, 7.844, 16.178]]}, "notes_on_the_results": {"known_limit": "Where our DFT code holds a lanthanide's 4f shell in the core, it uses pslibrary's PAW files with an added f projector. That projector was set by agreement with VASP, so a repeat in VASP isn't wholly independent. "}, "run_times": ["melt and quench of 2 cells with the learned potential PET-MAD, 64 runs (163 atoms): 2,876 to 5,284 s each on 4 vCPUs (AMD EPYC, Intel Xeon).", "r²SCAN relaxation in our DFT code, 128 runs (163 atoms): 132 to 1,214 s each on 16 vCPUs (AMD EPYC, Intel Xeon).", "HSE06 single point in our DFT code, 4 runs (163 atoms): 536 to 1,090 s each on 16 vCPUs (AMD EPYC, Intel Xeon)."]}